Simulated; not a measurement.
{"formula": "Ca2Ir2Sn2B", "space_group": "C2/m", "property": "Mössbauer parameters", "of": {"nucleus": "193Ir"}, "method": {"name": "r²SCAN", "program": "dft", "known_error": "These runs use's own PAW data, which differ from the ground state's."}, "notes": ["Spin–orbit coupling is left out, which can move the gradients at and beside Ir and Sn. In our tests it moved some heavy elements' by next to nothing, and Bi's in Bi₂Se₃ by over half."], "values": {"sites": {"Ir": {"isomer_shift_mm_per_s": 0.58, "quadrupole_splitting_mm_per_s": 0.89, "Vzz_1e21_V_per_m2": 5.74, "asymmetry": 0.22, "Vzz_axis": "at 61° to its shortest bond (to B)"}}}, "structure": {"cell": {"a": 11.658, "b": 4.448, "c": 7.443, "beta": 129.03}, "sites": [["Ca", "4i", 0.4472, 0, 0.7208], ["Ir", "4i", 0.1938, 0, 0.0884], ["Sn", "4i", 0.1621, 0, 0.7048], ["B", "2a", 0, 0, 0]], "relaxed_in": "r²SCAN", "starting_structure": "a guess, made by putting other elements into a known structure and scaling its cell"}, "ground_state": {"method": "r²SCAN", "program": "dft", "energy_above_hull_meV_per_atom": 38, "magnetic_order": "none"}, "notes_on_the_results": {"notes": ["The parameters are for atoms at rest. Velocities are for the γ ray of 73 keV. The splitting has the sign of eQVzz, for the ground level's tabulated quadrupole moment Q of +751 mb (Stone, IAEA, INDC(NDS)-0833, 2021).", "By Löwdin's projections in the DFT code, Ir's d orbitals hold 8.07 electrons, and dxy + dx²−y² − (dxz + dyz)/2 − dz² is +0.01, with z along the axis of Vzz. These counts move charge from anions to cations, so they compare only between sites with like neighbours, and to about 0.03 electron. A positive imbalance makes Vzz more positive, but uneven p orbitals, which aren't counted, often outweigh it.", "The isomer shift is against Ir metal, from the density at the nucleus by a straight line that is fitted to the measured shifts of 7 sites. So few sites make the known error itself unsure, and five of them are complex ions, which we calculated in salts of our own choice."]}, "run_times": {"this_property": ["r²SCAN single point with electric field gradients (7 atoms, 2,592 k-points): 2.1 min on 4 vCPUs (Intel Xeon).", "r²SCAN single point with electric field gradients on a coarser k-mesh as a check (7 atoms, 1,215 k-points): 1.8 min on 4 vCPUs (Intel Xeon).", "r²SCAN single point (7 atoms, 576 k-points): 36 s on 4 vCPUs (AMD EPYC).", "Together these used 18 vCPU-minutes."]}}